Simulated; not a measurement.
{"formula": "Cs(HF)(H2PO4)", "space_group": "Pbca", "property": "band gap", "method": {"name": "HSE06, without phonons or spin–orbit coupling, but for the values that name the coupling", "program": "dft"}, "notes": ["HSE06's band edges were sought on its k-mesh, at points where the ground state's bands lie at or near their edges, and where its own levels pointed to a narrower gap. So a place that symmetry doesn't fix is usually taken from those bands, and is only rough.", "Coordinates of k are in the reciprocal axes of the conventional cell."], "values": {"band_gap_eV": 7.48, "gap_type": "indirect, but nearly direct", "valence_top_at": "near k = (0.33, 0, 0)", "conduction_bottom_at": "Γ", "least_direct_gap_eV": 7.49, "least_direct_gap_at": "Γ", "band_gap_with_spin_orbit_eV": 7.48}, "structure": {"cell": {"a": 7.887, "b": 9.505, "c": 14.742}, "sites": [["Cs", "8c", 0.2019, 0.0723, 0.1659], ["H", "8c", 0.0152, 0.6598, 0.9614], ["H", "8c", 0.0545, 0.2003, 0.8012], ["H", "8c", 0.2183, 0.4862, 0.4275], ["P", "8c", 0.1907, 0.2023, 0.4405], ["O", "8c", 0.051, 0.2085, 0.3701], ["O", "8c", 0.1129, 0.1552, 0.534], ["O", "8c", 0.1744, 0.5852, 0.4177], ["O", "8c", 0.2109, 0.6619, 0.9513], ["F", "8c", 0.0497, 0.1354, 0.7453]], "relaxed_in": "r²SCAN", "starting_structure": "a measured one from the Crystallography Open Database"}, "ground_state": {"method": "r²SCAN", "program": "dft", "energy_above_hull_meV_per_atom": 0, "band_gap_eV": 6.38, "magnetic_order": "none"}, "notes_on_the_results": {"notes": ["At their nearest, the two edges' k-points lie 0.27 Å⁻¹ apart.", "Spin–orbit coupling doesn't change the gap in r²SCAN on this structure, and so is taken not to change HSE06's."], "on_the_method": {"known_error": "In our tests on 19 crystals other than halides to which it gave over 6 eV, HSE06 missed the measured gap, mostly an edge of absorption, by 0.65 eV on average, and was usually too narrow."}}, "run_times": {"this_property": ["HSE06 single point with band energies (80 atoms, 4 k-points, bands at 7 k-points): 63 s on 32 vCPUs (AMD EPYC).", "r²SCAN+SOC single point with band energies (80 atoms, 12 k-points, with a search for the band edges over many further k-points): 83 s on 16 vCPUs (AMD EPYC).", "Together these used 56 vCPU-minutes.", "Of these, the runs added for a study of the band edges with spin–orbit coupling (methods run: r²SCAN+SOC) used 22 vCPU-minutes.", "A calculation may also rest on runs that weren't added for it."]}}